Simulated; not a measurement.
{"film": "amorphous In–Ga–Zn oxide (In:Ga:Zn = 1:1:2)", "defect": "one added H", "series": "Added H atoms in amorphous In–Ga–Zn oxide (In:Ga:Zn = 1:1:2), from site to site", "method": "Plane-wave PAW DFT in our DFT code, at the one k-point (¼, ¼, ¼) and at the film's own fixed lattice. r²SCAN found the structures, with the middle of a smooth cutoff at 330 eV in the searches and then at 540 eV. HSE06, DD-PBE0 and HISS are single points at those structures, at 510 eV. DD-PBE0 has 1/ε∞ = 0.28 of exact exchange, by the film's calculated ε∞, and HISS is a double range-separated hybrid. An even number of electrons was relaxed without spin, and then tested for a lower magnetic state in r²SCAN, but in the hybrids only at saddles with a narrow gap. \"HSE06, relaxed\" is no single point, but has each structure converged again in HSE06. At each charge DFT relaxed starting structures about the site, and for a full shell that stayed there a learned potential proposed more. The lowest form at the site was taken, which needn't be the lowest in the cell. Where hops were searched, it then settled, step by step, into any lower minimum that it reaches with its electrons kept, either over less than 0.2 eV or, if that minimum is no hop away, by a way no higher than its lowest hop. Values are for the settled form unless they say otherwise. H was searched throughout one sphere, of radius 3.5 Å about an O, so its forms lie at different places. At +1 it's a hydroxyl. At −1 it was searched as H⁻ on metal, and separately as a hydroxyl beside two electrons that metals trap within 4.2 Å of the H, and a level takes the lower of those in each method unless it says otherwise. That second search mostly began by drawing two metals together as the O between them made way. It had no learned potential, hops or settling, so how fast its form arises is unknown, and charge 0 wasn't started from it. A formation energy has the Fermi level at the conduction edge, counts O from ½O₂ and H from ½H₂ at rest, and has Kumagai and Oba's correction for a charge's images. A level (q/q′) is the Fermi level at which those charges tie. Levels are counted from the same method's conduction edge in the perfect cell, with its atoms at rest, so a negative one is in the gap and a positive one in the band. That edge is at Γ, from a 2×2×2 mesh. Electrons that spread over more than a quarter of the atoms are the band's, and give no value. Atoms' shares and charges, lengths and harmonic wavenumbers are r²SCAN's. A free energy adds the ideal gas and three modes for each atom that comes or goes, and no other change in the film's vibrations or edges. To see whether the glass itself had relaxed, each full shell's form was undone, with any missing O put back in the best of up to 25 holes. A form one hop away wasn't, and may include such a gain. It's the end of one of the lowest few hops, and others may end lower. In, Ga and Zn count as bonded to O within 2.65, 2.35 and 2.5 Å, and to H within 2.45, 2.2 and 2.25. A bond to O is broken or made if it passes that by 0.15 Å on both sides. Coordinates are in Å from the O, the vacant site, the H or the middle of two H.", "film's_making": "The film is modelled by 8 cubic, periodic and stoichiometric cells of 162 atoms, with no surface and no hydrogen of their own. A learned potential cooled each from a melt, at 30 K/ps from 1,900 to 700 K, at no pressure. Most compositions were cooled more slowly, but those like this one then tend to crystallise. r²SCAN relaxed the cells to zero pressure, though a cube keeps a shear stress of about 1 GPa, and aged them: it put a vacancy (neutral, and +2) or a proton at each O, or a hydride beside each metal atom, relaxed, undid that and relaxed again, and kept any form that was over 0.04 eV lower with no O–O or metal–metal bond. A wider search can still find lower ones. A sputtered or ALD film isn't made so, and its structure may differ.", "known_errors": "At 34 sites r²SCAN's search was repeated with twice the effort and another seed. Of their 60 forms, 49 kept their energy within 0.05 eV. Seven came out lower, by up to 0.4 eV (about 30% of r²SCAN's gap), and four higher, by up to 0.75. Forms in five compositions were relaxed again in cells eight times as large, in r²SCAN at the lower cutoff and with no new search. Some bare vacancies then gave their electrons to the band, and fell by 0.4 to 1.5 eV (30% of r²SCAN's gap or more), so the small cell can hold forms that a film wouldn't. They were all three neutral ones whose filled level lay within 0.3 eV of the conduction edge, three of 13 from there to 0.7, and seven of nine at +1 within 0.6, but none of 13 deeper forms. With electrons kept at the defect, 39 levels moved by 0.05 eV (root mean square; 4% of that gap), and 81 formation energies by 0.06, but 20 others, in which more than five atoms move over 0.5 Å, by 0.18 (15%). At the same structures, 16 r²SCAN levels differed in VASP by 0.04 eV, and 40 formation energies by 0.07 (root mean squares; 3 and 5% of the gap). From each method's conduction edge, 29 levels lay on average 0.57 eV higher in r²SCAN than in the RPA with G₀W₀'s edge, and 0.40 higher in HSE06 (19 and 14% of G₀W₀'s gap). DD-PBE0's and HISS's differed from the RPA's by 2 and 5% of it (root mean squares), though their gaps are 17% wider. Those tests were made before the hydroxyl was searched at −1. With about twice the starts its energy stayed within 0.05 eV at 17 of 24 sites, fell at six, by up to 0.3 eV (about 25% of r²SCAN's gap), and rose at one, by 0.4. A site then also starts from the whole cell's other minima, which lowered about one in eight, by a median of 0.3 eV and up to 1.2. Others may be missed by as much. In cells eight times as large, 20 forms with two electrons trapped beside one H were relaxed again too. Five of the nine whose filled level lay over r²SCAN's conduction edge or within 0.3 eV of it gave them to the band, but none of 11 deeper ones. With their electrons kept, their levels moved by 0.05 eV (root mean square; 3% of r²SCAN's gap). With the hydroxyl, 13 r²SCAN levels differed in VASP by 0.02 eV (2% of the gap), and 11 lay on average 0.57 eV over the RPA's, HSE06's 0.36 over, DD-PBE0's 0.04 under and HISS's 0.06 over (19, 12, 1 and 2% of G₀W₀'s gap). The correction for images puts its whole charge at the H, which by a model of two point charges lowers its level by about 0.02 eV.", "lab_check": "We found no measured thermodynamic level or formation energy of this defect in an amorphous film, so those and their trends with composition are unchecked. r²SCAN and HSE06 make H a shallow donor in crystalline ZnO, In₂O₃ and β-Ga₂O₃, as H or muonium is observed to be, while DD-PBE0 and HISS put its (+1/−1) level 0.3 eV under β-Ga₂O₃'s conduction edge. In dense amorphous InGaZnO₄ each method makes the lowest H⁺ stabler than the lowest H⁻ up to the conduction edge, in all eight cells, and in HSE06 no neutral atom was stable at any of 58 sites, as measured carriers and muons imply. A hydroxyl beside two trapped electrons, which was searched after that check, is stabler than the cell's lowest H⁺ at the edge in one of them in DD-PBE0 and HISS, and in none in r²SCAN or HSE06. With no bar set, H⁻'s filled level there (at the 50 or so sites where it stood out from the valence band) was on average 27% shallower in HSE06 than a measured state that grows with H but may be OH's, and 3 to 6% deeper in HISS and DD-PBE0. Five of hydrogen's harmonic wavenumbers in crystalline ZnO and In₂O₃ were 5.3% from measured ones in r²SCAN (root mean square, with the stretches' anharmonicity taken out), which just misses our bar of 5%. HSE06's gap of amorphous InGaZnO₄ is 21% under measured ones, and DD-PBE0's and HISS's are 8 to 9% over.", "cell": {"atoms": "In18 Ga18 Zn36 O90", "side_Å": 12.61, "film's_density_g/cm³": 5.67}, "site": "cell 3, site 120, an O that was chosen at random, apart from its cell's others", "cell's_gap_eV": {"r²SCAN": 1.29, "HSE06": 2.4, "DD-PBE0": 3.38, "HISS": 3.33, "HSE06, relaxed": 2.46}, "calculated_static_permittivity_in_the_correction": 11.5, "charges": [{"charge": "+1", "starting_structures": "59, of which 12 went to another place or bonding", "hydrogen_is": "a hydroxyl", "hydrogen": [{"nearest_O_Å": 0.984, "next_O_Å": 1.81, "between_those_O_Å": 2.79, "nearest_O's_metals": "Zn at 1.93 Å (4 O), Zn at 2.05 Å (5 O), Zn at 2.06 Å (4 O)", "Bader_charge_e": 0.61}], "from_the_chosen_site_Å": 3.02, "film's_change": {"furthest_move": "In by 1.30 Å", "move_over_0.5_Å": "1 In and 1 Zn", "bonds_broken": "2 In–O and 2 Zn–O", "bonds_made": "2 In–O and 3 Zn–O"}, "atoms_within_3.5_Å_xyz": "H 0.00 0.00 0.00; O -0.55 0.55 -0.60; O 0.77 -1.04 1.26; Zn 0.73 1.91 -1.10; O 2.26 0.63 -1.03; Zn -2.19 1.28 0.40; Zn -0.50 -0.12 -2.55; In 0.93 -2.51 -0.29; O 0.35 -1.73 -2.13; In -1.00 -0.85 2.51; O -1.38 1.18 2.24; O -2.52 -1.23 1.05; Ga 2.20 -0.75 2.45", "H's_wavenumbers_cm⁻¹": [3342, 1043, 976], "formation_energy_eV": {"r²SCAN": -1.06, "HSE06": -0.91, "DD-PBE0": -0.53, "HISS": -0.66, "HSE06, relaxed": -0.85}, "of_which_the_images'_correction_in_r²SCAN_eV": 0.09, "to_add_for_a_free_energy_eV": {"for its H, against 0.05 bar of H₂": {"100 °C": 0.45}}}, {"charge": "0", "searched_without": "any start from the hydroxyl beside trapped electrons, which with one electron may be a form too, and the lowest", "starting_structures": "2, of which 1 gave electrons to the conduction band", "hydrogen_is": "H on metal", "hydrogen": [{"nearest_O_Å": 2.173, "its_metals": "Zn at 1.67 Å (4 O), In at 2.19 Å (5 O)", "Bader_charge_e": -0.2}], "from_the_chosen_site_Å": 2.08, "film's_change": {"furthest_move": "Zn by 0.79 Å", "move_over_0.5_Å": "2 Zn", "bonds_broken": "3 Zn–O", "bonds_made": "2 Zn–O"}, "formation_energy_eV": {"r²SCAN": 2.08, "HSE06": 2.34, "DD-PBE0": 2.35, "HISS": 2.32}}, {"charge": "−1", "searched_as": "H⁻ on metal", "starting_structures": "45, of which 4 went to another place or bonding and 12 gave electrons to the conduction band", "hydrogen_is": "H on metal", "hydrogen": [{"nearest_O_Å": 2.373, "its_metals": "Zn at 1.67 Å (4 O), In at 1.90 Å (5 O)", "Bader_charge_e": -0.46}], "from_the_chosen_site_Å": 2.23, "film's_change": {"furthest_move": "Zn by 0.80 Å", "move_over_0.5_Å": "2 Zn", "bonds_broken": "3 Zn–O", "bonds_made": "2 Zn–O"}, "atoms_within_3.5_Å_xyz": "H 0.00 0.00 0.00; Zn 0.50 1.01 1.23; In -0.58 -1.46 -1.07; Zn -0.47 1.68 -1.46; O -1.22 1.94 0.62; O 1.51 -1.25 -1.56; O 1.75 -0.44 1.86; O -1.29 0.18 -2.32; O -0.26 -2.71 0.80; O 1.55 1.79 -1.69; Zn 2.65 0.30 -1.25; Ga -2.43 1.03 1.68; O -2.08 -0.79 2.20; O -2.47 -1.96 -0.38; Zn 1.09 -2.18 2.06; O 1.73 2.71 0.88", "H's_wavenumbers_cm⁻¹": [1732, 808, 517], "highest_filled_Kohn–Sham_level_with_over_8%_on_H,_where_near_or_over_the_valence_edge_eV": {"r²SCAN": -0.74, "HSE06": -1.68, "DD-PBE0": -2.63, "HISS": -2.45, "HSE06, relaxed": -1.75}, "formation_energy_eV": {"r²SCAN": 1.35, "HSE06": 1.1, "DD-PBE0": 0.64, "HISS": 0.55, "HSE06, relaxed": 1.07}, "of_which_the_images'_correction_in_r²SCAN_eV": 0.11, "to_add_for_a_free_energy_eV": {"for its H, against 0.05 bar of H₂": {"100 °C": 0.3}}}, {"charge": "−1", "searched_as": "a hydroxyl beside two trapped electrons", "starting_structures": "99, of which 36 gave electrons to the conduction band, 15 went to another place or bonding and 6 trapped their charge elsewhere in the film", "hydrogen_is": "a hydroxyl", "hydrogen": [{"nearest_O_Å": 0.996, "next_O_Å": 1.7, "between_those_O_Å": 2.69, "nearest_O's_metals": "Zn at 1.95 Å (4 O), Zn at 2.13 Å (4 O), In at 2.22 Å (6 O)", "Bader_charge_e": 0.6}], "trapped_electrons": {"of_the_highest_filled_level": "In with 4 O has 24% (and gains 0.74 e), Zn with 4 O has 15% (and gains 0.28 e)", "closest_of_those_metals": "In–Zn at 2.64 Å, against 3.21 in the perfect film"}, "from_the_chosen_site_Å": 2.18, "film's_change": {"furthest_move": "O by 1.65 Å", "move_over_0.5_Å": "1 O and 1 Ga", "bonds_broken": "1 In–O and 1 Ga–O", "bonds_made": "1 In–O and 1 Ga–O"}, "atoms_within_3.5_Å_xyz": "H 0.00 0.00 0.00; O 0.78 0.19 -0.59; O -1.42 -0.09 0.93; Zn 0.97 2.04 0.01; Zn 2.01 -1.29 0.31; O 0.49 -2.40 -0.49; In 0.05 -0.99 -2.32; Ga -1.91 1.65 0.47; O -0.76 2.50 -0.73; O -1.81 -1.43 -1.55; Ga -0.97 -0.71 2.58; Ga -1.41 -2.57 -0.14; O 1.07 2.12 1.96; O 0.48 -1.79 2.59; In 2.62 0.41 2.24", "H's_wavenumbers_cm⁻¹": [3095, 1207, 1024], "trapped_electrons'_Kohn–Sham_level_eV": {"r²SCAN": 0.12, "HSE06": -0.37, "DD-PBE0": -1.2, "HISS": -0.77, "HSE06, relaxed": -0.61}, "formation_energy_eV": {"r²SCAN": 1.1, "HSE06": 0.86, "DD-PBE0": 0.47, "HISS": 0.61, "HSE06, relaxed": 0.82}, "of_which_the_images'_correction_in_r²SCAN_eV": 0.11, "to_add_for_a_free_energy_eV": {"for its H, against 0.05 bar of H₂": {"100 °C": 0.45}}, "relaxed_at_+1,_in_r²SCAN_at_the_lower_cutoff": {"over_the_form_given_at_+1_eV": 0.47, "film's_furthest_atom_from_its_first_place_Å": 0.81}}], "level_(+1/−1)_from_the_conduction_edge_eV": {"r²SCAN": 1.08, "HSE06": 0.89, "DD-PBE0": 0.5, "HISS": 0.61, "HSE06, relaxed": 0.83}, "that_level_with_each_form_at_−1_eV": {"searched as H⁻ on metal": {"r²SCAN": 1.2, "HSE06": 1.01, "DD-PBE0": 0.58, "HISS": 0.61, "HSE06, relaxed": 0.96}, "searched as a hydroxyl beside two trapped electrons": {"r²SCAN": 1.08, "HSE06": 0.89, "DD-PBE0": 0.5, "HISS": 0.63, "HSE06, relaxed": 0.83}}, "stable_charge_at_the_conduction_edge,_before_any_hop": {"r²SCAN": "+1", "HSE06": "+1", "DD-PBE0": "+1", "HISS": "+1", "HSE06, relaxed": "+1"}, "those_methods_agree_on_it": true, "notes": ["At charge 0, in relaxed HSE06, the electrons lie in the conduction band, so there is no value.", "At charge 0, the program warns of gap_may_close in relaxed HSE06.", "At charge 0, relaxing in HSE06 led to another structure, with a move of 2.1 Å, so that has no value.", "In the first form at −1, the film doesn't go back once the defect is undone, but in r²SCAN stays 0.13 eV over where it began.", "In the second form at −1, in r²SCAN, the highest filled level lies over the conduction edge or within 0.3 eV of it, so in a larger cell the band may take its electrons."], "note_on_the_runs": "A run of rough relaxations has up to four, with the time of all and the steps of the longest.", "run_times": ["rough r²SCAN relaxations of a search, in our DFT code, 32 runs (162 to 163 atoms): 47 to 530 s each on 8 vCPUs (AMD EPYC).", "relaxations with a learned potential, and not DFT, 2 runs (163 atoms): 8 s each on one shared H100.", "r²SCAN relaxation and single point, in our DFT code, 6 runs (162 to 163 atoms): 172 to 417 s each on 8 vCPUs (AMD EPYC, Intel Xeon).", "single points in HSE06, DD-PBE0, HISS, with the search for lower states, in our DFT code, 4 runs (162 to 163 atoms): 35 to 162 s each on one H200.", "HSE06 relaxation and single point, in our DFT code, 4 runs (162 to 163 atoms): 26 to 64 s each on one H200.", "r²SCAN force constants by finite differences, in our DFT code, 3 runs (163 atoms): 208 to 733 s each on 8 vCPUs (AMD EPYC, Intel Xeon).", "the molecule H₂ in each method, in our DFT code (2 atoms): 43 s on one H200.", "rough r²SCAN relaxations of a search, in our DFT code, 28 runs (162 to 163 atoms): 123 to 1,769 s each on 4 vCPUs (AMD EPYC, Intel Xeon).", "single points in HSE06, DD-PBE0, HISS, with the search for lower states, in our DFT code (163 atoms): 54 s on one H100.", "HSE06 relaxation and single point, in our DFT code (163 atoms): 23 s on one H100.", "single points in r²SCAN, HSE06, DD-PBE0, HISS, with the search for lower states, in our DFT code (162 atoms): 102 s on one H200.", "single points in HSE06, with the search for lower states, in our DFT code (162 atoms): 33 s on one H200."]}